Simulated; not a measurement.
{"step": "cyclo[CCHCHCHCH]* + O* → cyclo[CCCHCHCH]* + OH*", "face": "Mo(111)", "about": "Part of a network of reactions for the thermal atomic layer deposition of Mo on itself. The slab was cut from the crystal at rev-vdW-DF2's lattice (a = 3.149 Å), and is 9.7 Å thick, with its lowest 50% of atoms held. In rev-vdW-DF2 its surface energy is 8% above that of the lowest face that was tried, (110). In rev-vdW-DF2's tests of this slab with Cl, CO and an adatom, a finer k-mesh than the energies' moved an energy of adsorption by up to 0.03 eV (1.5%), a wider cell (where the site was the same) by 0.010 eV (0.6%), and more held layers by 0.06 eV (3.7%), where the percentages are of those energies' mean size.", "method": "Plane-wave PAW DFT in our DFT code. rev-vdW-DF2 made the structures and vibrations, from starts that learned potentials proposed, and r²SCAN+rVV10, optB88-vdW and RPBE are single points on those structures. optB88-vdW is close kin to rev-vdW-DF2, so their agreement shows little, and RPBE has no dispersion, so it binds large fragments too weakly. A star marks what is adsorbed. Each fragment is alone in its cell on a clean face, where a film that grows is crowded and rough. Energies are electronic, with no zero-point energy unless they say so. The slab is Mo84, with its lowest 42 atoms held, in a cell of 1.20 nm² by 27.5 Å, with a dipole correction. Its k-mesh is 2×2 shifted for structures and 3×3 shifted for energies, which are extrapolated from a Gaussian smearing of 0.2 eV. Each energy had a search for lower electronic states. rev-vdW-DF2's also tested for a magnet, and the other methods have spin only where it found one. Wavenumbers are with the slab held still, so by the reduced mass the stretch of a bond to one of its atoms is too low, by up to about half where that atom is much the lighter. Reactants and products are each at their lowest found, and apart, from runs that aren't among those timed here. Atoms count as bonded within 1.22 times the sum of their covalent radii plus 0.1 Å, and hollows of different stacking aren't told apart.", "search": "The learned potential PET-MAD began 18 scans and 40 guesses with the bonds half made, and refined the lowest, which it also tried at 24 other places. Another learned potential climbed from 32 copies of the lowest tops. DFT tried 4 of the lowest paths, and a lower one may exist. Moves between sites and conformers are taken to be faster than the step. One calculator jumped between all these structures, which is the likely cause of any warning on its trajectory's energy.", "known_errors": ["Against 15 barriers of small molecules on Ru, Rh, Ir and NiAl, derived from measurements (three are those of functionals that match molecular beams, one of them RPBE), the mean absolute error was 0.41 eV (46% of the mean size) in rev-vdW-DF2, 0.50 (55%) in r²SCAN+rVV10, 0.35 (39%) in optB88-vdW and 0.16 (18%) in RPBE. On average rev-vdW-DF2 put the 7 from the gas 0.56 eV (77%) too low, the 5 splittings on the surface 0.29 eV (31%) too low and the 3 recombinations 0.28 eV (22%) too high. In rev-vdW-DF2, 29 differences between them of over 0.2 eV (0.87 on average) were 58% off, and 86% had the right sign. So rev-vdW-DF2 missed our pass mark (0.2 eV and 25%, with differences under 50% off and 85% right in sign). RPBE met it. Trends between faces are barely tested. No measured case had a halogen, a precursor or a large ligand, or was on Mo or a silicide.", "A random 162 steps were searched again on PET-MAD alone, about three times as hard and from another seed. In rev-vdW-DF2 its top was over 0.1 eV lower (about 14% of a typical barrier) in 24, and that much higher in 11. Only 10 of the lower ones were converged saddles that lead to the products, and those were at most 0.5 eV lower.", "As a test of the program alone, VASP made r²SCAN+rVV10 single points on the same structures for 1099 steps of smaller fragments without spin. Its barriers differed from our DFT code's by a mean 0.004 eV (0.6% of their mean size), and by at most 0.03."], "outcome": "The top is a saddle that was converged on DFT's forces, with a negative curvature along its mode. DFT relaxations from its two sides gave the structures before and after it. Those could stop at 0.05 eV/Å, so either may be a shelf and no true minimum.", "top_above_the_reactants_eV": {"rev-vdW-DF2": 1.03, "r²SCAN+rVV10": 1.04, "optB88-vdW": 1.12, "RPBE": 1.01, "range": "0.11 eV, 10% of their mean size (0.09 eV without RPBE)"}, "reaction_energy_eV": {"rev-vdW-DF2": -0.12, "r²SCAN+rVV10": -0.2, "optB88-vdW": -0.01, "RPBE": -0.13, "range": "0.19 eV, 165% of their mean size (0.19 eV without RPBE)", "signs": "too near zero to tell"}, "rates": {"about": "By transition-state theory, at kT/h over the highest in free energy of the top and the two sides, with no tunnelling, diffusion or count of equivalent paths. Where two fragments meet, a constant is per site, and is to be multiplied by both coverages. The adsorbate's atoms vibrate harmonically on a rigid slab, with imaginary modes and those under 50 cm⁻¹ raised to that, which understates the entropy of what is loosely bound.", "°C": [200, 300, 400], "forward": {"rev-vdW-DF2_zero_point_change_to_the_top_eV": -0.14, "rev-vdW-DF2_prefactor_over_the_top_at_300_°C_per_s": "6.0e+12", "log10_rate_constant_per_s": {"rev-vdW-DF2": [3.2, 4.9, 6.2], "r²SCAN+rVV10": [3.2, 4.9, 6.1], "optB88-vdW": [2.3, 4.1, 5.5], "RPBE": [3.5, 5.2, 6.3], "range": [1.2, 1.1, 0.8], "range_without_RPBE": [0.9, 0.8, 0.7]}}, "backward": {"rev-vdW-DF2_zero_point_change_to_the_top_eV": -0.09, "rev-vdW-DF2_prefactor_over_the_top_at_300_°C_per_s": "3.9e+12", "log10_rate_constant_per_s": {"rev-vdW-DF2": [1.3, 3.3, 4.7], "r²SCAN+rVV10": [0.4, 2.5, 4.0], "optB88-vdW": [1.5, 3.4, 4.8], "RPBE": [1.5, 3.4, 4.8], "range": [1.1, 0.9, 0.8], "range_without_RPBE": [1.1, 0.9, 0.8]}}}, "in_rev-vdW-DF2": {"apart": {"cyclo[CCHCHCHCH]*": "C to 3 Mo; C to 2 Mo; C to 1 Mo (×3)", "O*": "O to 4 Mo", "cyclo[CCCHCHCH]*": "C to 4 Mo (×2); C to 1 Mo (×2)", "OH*": "O to 2 Mo"}, "along_the_path": {"before": {"eV_against_the_top_on_the_structures_mesh": -0.83, "parting_C8–H9_Å": 1.09, "forming_H9–O10_Å": 2.4, "bonded": "C to 3 Mo; C to 1 Mo (×4); O to 2 Mo"}, "top": {"eV_against_the_top_on_the_structures_mesh": 0.0, "parting_C8–H9_Å": 1.35, "forming_H9–O10_Å": 1.35, "bonded": "C to 3 Mo (×2); C to 1 Mo (×3); O to 2 Mo"}, "after": {"eV_against_the_top_on_the_structures_mesh": -0.77, "parting_C8–H9_Å": 2.63, "forming_H9–O10_Å": 0.98, "bonded": "C to 3 Mo (×2); C to 1 Mo (×3); O to 2 Mo"}}, "at_the_top": {"bonds_to_the_slab_Å": {"C1–Mo(s)": [2.26, 2.32, 2.33], "C2–Mo(s)": [2.35], "C4–Mo(s)": [2.38], "C6–Mo(s)": [2.41], "C8–Mo(s)": [2.35, 2.54, 2.61], "O10–Mo(s)": [2.0, 2.1]}, "own_bonds_Å": {"C1–C2": 1.45, "C2–C4": 1.43, "C4–C6": 1.43, "C1–C8": 1.54, "C6–C8": 1.45, "C8–H9": 1.35}, "bader_charge_e": -2.05, "bader_charges_e": {"C1": -0.52, "C2": -0.14, "C4": -0.14, "C6": -0.15, "C8": -0.51, "O10": -1.05}, "work_function_eV": {"clean": 4.27, "with_it": 4.09}, "d_band_centre_of_the_bonded_atoms_when_clean_eV": -0.15, "largest_move_of_a_slab_atom_Å": 0.31, "wavenumbers_cm-1": "1315i 104 149 201 237 284 301 339 421 538 565 601 743 764 773 793 823 886 1018 1031 1082 1110 1143 1266 1292 1336 1342 3097 3101 3134", "structure_Å": "C1 0.00 0.00 1.12; C2 1.04 -0.45 2.02; H3 1.23 -1.49 2.29; C4 1.78 0.66 2.51; H5 2.64 0.62 3.18; C6 1.16 1.86 2.05; H7 1.44 2.86 2.37; C8 0.04 1.54 1.17; H9 -1.29 1.62 1.34; O10 -2.51 1.09 1.17; Mo(s) 0.34 -1.39 -0.70; Mo(s) 1.94 0.62 0.13; Mo(s) -2.01 -0.68 0.15; Mo(s) 1.17 3.00 -0.68; Mo(s) -1.29 3.38 0.05; Mo(s) -3.08 1.54 -0.70"}}, "run_times": ["a search for a fragment's poses with the learned potential PET-MAD (93 atoms): 669 s on 16 vCPUs (Intel Xeon).", "a search for a step's saddles with the learned potential PET-MAD (94 atoms): 2,530 s on 16 vCPUs (Intel Xeon).", "rev-vdW-DF2 search for a saddle and its ends in our DFT code, with the learned potential PET-MAD choosing the steps, 2 runs (94 atoms): 741 to 1,417 s each on 16 vCPUs (AMD EPYC, Intel Xeon).", "rev-vdW-DF2 relaxation of a slab in our DFT code (84 atoms): 71 s on 16 vCPUs (Intel Xeon).", "rev-vdW-DF2 single point on a slab in our DFT code, with a search for lower electronic states, 3 runs (84 to 94 atoms): 73 to 719 s each on 16 vCPUs (AMD EPYC, Intel Xeon).", "r²SCAN+rVV10 single point on a slab in our DFT code, with a search for lower electronic states, 2 runs (84 to 94 atoms): 220 to 398 s each on 16 vCPUs (AMD EPYC, Intel Xeon).", "optB88-vdW single point on a slab in our DFT code, with a search for lower electronic states, 2 runs (84 to 94 atoms): 70 to 185 s each on 16 vCPUs (AMD EPYC, Intel Xeon).", "RPBE single point on a slab in our DFT code, with a search for lower electronic states, 2 runs (84 to 94 atoms): 66 to 80 s each on 16 vCPUs (AMD EPYC).", "searches for saddles and their ends with a learned potential, and not DFT (94 atoms): 12 s on one shared H100.", "rev-vdW-DF2 force constants of an adsorbate by finite differences in our DFT code, 2 runs (94 atoms): 760 to 1,472 s each on 16 vCPUs (AMD EPYC, Intel Xeon)."]}